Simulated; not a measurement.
{"formula": "AgSn2Te4", "space_group": "R-3m", "property": "Bader charges", "method": {"name": "r²SCAN+rVV10, with Bader's analysis of the density", "program": "our DFT code", "known_error": "In our tests on over 100 crystals, our DFT code's and VASP's mean charges of an element differed by 0.01 e in the median, and by about 0.3 e at most, in perchlorates, where our DFT code's match a calculation with all the electrons."}, "notes": ["A Bader charge is not an oxidation state: in a salt it's usually smaller, and in an alloy it also counts how the atoms share the space.", "Our own script averages the atoms' charges, and gives any maximum of the density on a bond between two like atoms of a non-metal or metalloid to those atoms.", "Electrons between the atoms, as in an electride, count as an atom's unless the density has a maximum there.", "The values leave out spin–orbit coupling."], "values": {"mean_charges_e": {"Ag": 0.18, "Sn": 0.78, "Te": -0.44}, "mean_basin_volumes_Å3": {"Ag": 19.9, "Sn": 22.2, "Te": 35.5}}, "structure": {"cell": {"a": 4.207, "c": 40.416}, "sites": [["Ag", "3a", 0, 0, 0], ["Sn", "6c", 0, 0, 0.4207], ["Te", "6c", 0, 0, 0.1286], ["Te", "6c", 0, 0, 0.2929]], "relaxed_in": "r²SCAN+rVV10", "starting_structure": "a calculated one from the Alexandria database"}, "ground_state": {"method": "r²SCAN+rVV10", "program": "our DFT code", "energy_above_hull_meV_per_atom": 4, "magnetic_order": "none"}, "run_times": {"this_property": ["Our DFT code, r²SCAN+rVV10 single point with Bader charges (7 atoms, 432 k-points): 24 s on 4 vCPUs (AMD EPYC)."]}}